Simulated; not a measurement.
{"formula": "C16H17IN2O3", "space_group": "P-1", "property": "spin–orbit splittings at the band edges", "method": {"name": "r²SCAN with spin–orbit coupling", "program": "dft", "known_error": "In our tests on 11 semiconductors with no atom heavier than tellurium, r²SCAN's split-off energies were typically 5% under the measured ones (in Carrier and Wei, arXiv:cond-mat/0403409), while its gaps are usually too narrow, and its spin splittings have had only one test against measurement (Sakano et al., arXiv:1205.3005)."}, "notes": ["The bands, and so the gap, were made self-consistent with spin–orbit coupling, with no atom moved.", "The crystal has an inversion, which with time reversal keeps every level twofold, so no band's spins are split.", "Coordinates of k are in the reciprocal axes of the conventional cell.", "The remaining notes are on the crystal's structure and ground state.", "In a crystal of molecules, the gap in r²SCAN+rVV10 was typically 35 to 45% narrower than by G₀W₀ in our tests."], "values": {"r²SCAN_gap_without_the_coupling_eV": 3.42, "r²SCAN_gap_with_the_coupling_eV": 3.39, "valence_top_at": "near k = (0.42, 0.5, 0.12)", "conduction_bottom_at": "zone-boundary point k = (0.5, 0.5, 0.5)", "valence_spin_splitting_meV": 0, "valence_spin_splitting_coefficient_α_eV_Å": 0, "conduction_spin_splitting_meV": 0, "conduction_spin_splitting_coefficient_α_eV_Å": 0}, "structure": {"cell": {"a": 7.116, "b": 10.351, "c": 11.621, "alpha": 69.75, "beta": 83.63, "gamma": 74.35}, "sites": [["C", "2i", 0.03, 0.0943, 0.1354], ["C", "2i", 0.096, 0.9361, 0.1647], ["C", "2i", 0.1348, 0.6038, 0.8637], ["C", "2i", 0.146, 0.7283, 0.7671], ["C", "2i", 0.1965, 0.4752, 0.8423], ["C", "2i", 0.2131, 0.5693, 0.2433], ["C", "2i", 0.2366, 0.3094, 0.3548], ["C", "2i", 0.2489, 0.056, 0.4706], ["C", "2i", 0.2688, 0.4736, 0.7264], ["C", "2i", 0.2773, 0.4162, 0.2511], ["C", "2i", 0.2838, 0.6006, 0.6373], ["C", "2i", 0.2973, 0.1676, 0.3602], ["C", "2i", 0.3782, 0.3778, 0.1528], ["C", "2i", 0.3997, 0.1319, 0.2617], ["C", "2i", 0.4406, 0.2367, 0.1563], ["C", "2i", 0.4534, 0.8035, 0.95], ["H", "2i", 0.0161, 0.9042, 0.1082], ["H", "2i", 0.0744, 0.8775, 0.2611], ["H", "2i", 0.0762, 0.6101, 0.9518], ["H", "2i", 0.1036, 0.9434, 0.6942], ["H", "2i", 0.1392, 0.5813, 0.3278], ["H", "2i", 0.1128, 0.6324, 0.1678], ["H", "2i", 0.1567, 0.3347, 0.4323], ["H", "2i", 0.1853, 0.3777, 0.9149], ["H", "2i", 0.2503, 0.9091, 0.1394], ["H", "2i", 0.2718, 0.8545, 0.5434], ["H", "2i", 0.3374, 0.6168, 0.2266], ["H", "2i", 0.3449, 0.6049, 0.5465], ["H", "2i", 0.3592, 0.9111, 0.9191], ["H", "2i", 0.4089, 0.461, 0.0713], ["H", "2i", 0.3633, 0.7309, 0.001], ["H", "2i", 0.4459, 0.0214, 0.267], ["H", "2i", 0.4433, 0.1976, -0.0137], ["O", "2i", 0.0697, 0.1779, 0.0373], ["O", "2i", 0.1554, 0.0825, 0.5588], ["O", "2i", 0.3139, 0.9261, 0.4654], ["N", "2i", 0.0792, 0.8642, 0.7729], ["N", "2i", 0.2238, 0.7243, 0.6576], ["I", "2i", 0.3493, 0.2867, 0.6817]], "relaxed_in": "r²SCAN+rVV10", "starting_structure": "a measured one from the Crystallography Open Database"}, "ground_state": {"method": "r²SCAN+rVV10", "program": "dft", "energy_above_hull_meV_per_atom": 180, "magnetic_order": "none"}, "notes_on_the_results": {"notes": ["Without the coupling, neither edge is a threefold level that lies clear of the other bands, so no split-off energy is given.", "The remaining notes are on the crystal's structure and ground state.", "Its volume ends 6% smaller than in the measured structure from which it began. The calculation leaves out thermal and zero-point expansion."]}, "run_times": {"this_property": ["r²SCAN single point, 2 runs (78 atoms): 7 s (18 k-points) and 63 s (60 k-points) on 16 vCPUs.", "r²SCAN single point with band energies, 2 runs (78 atoms, 18 k-points): 45 s (bands at 52 k-points) and 73 s (bands at 84 k-points) on 16 vCPUs (Intel Xeon).", "r²SCAN+SOC single point with band energies (78 atoms, 18 k-points, with a search for the band edges over many further k-points): 47 s on 16 vCPUs (Intel Xeon).", "Together these used 63 vCPU-minutes."]}}